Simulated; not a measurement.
{"formula": "HfTi2Ir3", "space_group": "P4/mmm", "property": "optical response and colour of a metal", "method": {"name": "r²SCAN", "program": "dft", "known_error": "In our tests on 21 metals, its reflectance near 633 nm missed the measured one by 4 percentage points in the median, but by 19 to 28 in copper, TiN and AuAl₂, and in an earlier test by 38 in VN."}, "notes": ["The spectrum is that of independent particles, without local fields or spin–orbit coupling. The free electrons' damping isn't calculated, but taken as 0.1 eV. The transitions between bands are smeared by 0.1 eV, and their lifetimes, which would smooth peaks and dips, are left out.", "A reflectance is a flat surface's at normal incidence, and the colour is that of its mirror reflection in daylight. They and ε are means over polarisations. The film is free-standing and has that mean ε, and the sunlight is AM1.5G. The sphere is far smaller than the wavelength, and a value for a range is a mean over photon energy. The dip is the lowest clear local minimum from 390 to 750 nm, and its place is only rough.", "The lowest plasmon is taken as the first energy at which ε₁ rises through zero with an ε₂ under 2, or under 5 if that zero is sharp. The strongest peak of energy loss can lie far higher. Over 8 eV ε₁ often grazes zero, so the plasmon can be many eV wide, and another zero could have counted. Its energy hasn't been tested against measurement."], "values": {"unscreened_plasma_energy_of_free_electrons_eV": 4.08, "least_unscreened_plasma_energy_over_polarisations_eV": 2.92, "polarisation_of_plasmon_and_onset": "across c", "lowest_plasmon_eV": 13.84, "interband_onset_eV": null, "reflectance_percent": {"450 nm": 51, "550 nm": 56, "633 nm": 54, "650 nm": 53}, "permittivity_at_633_nm": {"ε1": 16, "ε2": 26}, "dip_in_reflectance": {"wavelength_nm": 720, "reflectance_percent": 51}, "interband_ε2": {"0.5 eV": 65, "0.75 eV": 49, "1 eV": 25, "1.25 eV": 24, "1.5 eV": 22, "2 eV": 28, "3 eV": 22, "5 eV": 15}, "colour_CIELAB": {"L*": 79, "a*": -1, "b*": 3, "C*": 4}, "sunlight_absorbed_by_an_opaque_piece_percent": 43, "daylight_through_a_10_nm_film_percent": 15, "width_of_hyperbolic_range_eV": 0.0, "absorption_of_a_small_sphere_in_water_um2_per_um3": {"400 to 700 nm": 9.3, "700 to 1350 nm": 4.8}, "mean_interband_ε2_from_800_to_2500_nm": 37}, "structure": {"cell": {"a": 2.99, "c": 10.466}, "sites": [["Hf", "1a", 0, 0, 0], ["Ti", "2g", 0, 0, 0.3397], ["Ir", "1d", 0.5, 0.5, 0.5], ["Ir", "2h", 0.5, 0.5, 0.1884]], "relaxed_in": "r²SCAN", "starting_structure": "a calculated one from the Alexandria database"}, "ground_state": {"method": "r²SCAN", "program": "dft", "energy_above_hull_meV_per_atom": 48, "magnetic_order": "none"}, "notes_on_the_results": {"notes": ["The free electrons' plasma energy is 4.08 eV (4.6 across c and 2.9 along c). The plasmon is given for light polarised across c, where the crystal conducts best. That polarisation's ε₁ first rises through zero at 0.91 eV, but with an ε₂ of 24 that is too damped to count as a plasmon. The lowest zero that is sharp, or has little loss, is the plasmon at 13.84 eV.", "Up to 8 eV, the mean ε₂ of the transitions between bands has a local peak of 32 at 2.2 eV. For light polarised across c, the ε₂ of the transitions between bands is already over 1 at 0.3 eV, the lowest energy that is looked at, so no onset is given. A clear window, in which it stays under 1 just above the plasmon, is looked for only where the plasmon lies under 5 eV.", "At 633 nm, depending on the polarisation, it reflects 56% across c and 49% along c, a contrast of 6 points by the unrounded values.", "The absorption of a small sphere of it in water has no strong, clear peak between 0.5 and 5 eV, but rises to 35 μm² per μm³ by 5 eV. The sphere's plasmon needs ε₁ near −3.5 and a small ε₂.", "From 3.07 eV to 4.27 eV, ε₁ is negative for one polarisation and positive for another, and that is the widest of several such stretches. But to count as hyperbolic it has to be larger in size than ε₂ in both, and no such range is 0.05 eV wide. Within that stretch it comes nearest at 3.64 eV, where ε is −3.9 + 19i across c and 4.9 + 23i along c."]}, "run_times": {"this_property": ["r²SCAN single point with independent-particle optics (6 atoms, 600 k-points, 300-point k-mesh for the optics, 112 bands, k·p interpolation between the k-points): 63 s on 4 vCPUs (AMD EPYC)."]}}